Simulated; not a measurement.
{"formula": "InAl7N8", "space_group": "Cm", "property": "a dopant's or impurity's charge states, levels and formation energy", "of": {"defect": "Sc on In's site"}, "series": ["Guests on In's site in InAl7N8 (Cm)", "Sc on In's site in different crystals"], "results": {"r²SCAN": {"method": {"name": "r²SCAN supercell at one k-point, searched from several starting structures in PBEsol, corrected for its size, and set against HSE06's band edges, with the energies of the states that are stable or nearly so from a larger supercell of 128 atoms", "program": "VASP 6.6.1 for the supercells and the alignment of the band edges, and our DFT code for the host's permittivities, gap in HSE06 and competing phases, with our own scripts for the search, the relaxations and the size correction", "known_error": "As it's run here, against 16 measured levels of s and p elements on a site (12 in Si or Ge), this method was 0.09 eV off on average, or 7% of the gap (34% at worst), where guessing mid-gap is 31% off. That passed our mark. It gave no value for 2 more. The tests of the method as it's run here weren't blind: the calculation, and our rules for which values count, were refined after results on those cases had been seen, though nothing was fitted to them. Localised holes have come out as much as 0.8 eV too deep, which for Zn in Ga₂O₃ was 108% of the measured depth. Formation energies were checked only for 8 interstitial 3d metals in Si, and were 0.43 eV (16%) from measured ones on average, and mostly too low.", "formation_energies": "They are VASP's, all lowered by 0.05 eV, which is our DFT code's difference from it on single points at a charge of 0, each with its own elements. That is because VASP's PAW files here are lighter."}, "values": {"host_band_gap_in_HSE06_eV": 4.53, "stable_charges": [1, 0], "transition_levels": [{"charges": "+1/0", "rests_on": "the carrier's orbital in the distorted cell without it, which avoids self-interaction", "above_valence_band_eV": 0.09, "below_conduction_band_eV": 4.44, "kind": "hole localised at the defect"}], "formation_energy_with_fermi_level_at_valence_band_top_eV": {"+1": 0.56, "0": 0.65}, "formation_energy_with_fermi_level_in_mid_gap_eV": 0.65, "growth_for_these_energies": {"chemical_potentials_from_elements_at_0_K_eV": {"Sc": -4.17, "In": 0.0}, "in_equilibrium_with": ["the phases into which the crystal would decompose, in its place", "elemental In", "solid InN from the Materials Project", "solid ScN from the Materials Project"]}, "unpaired_electrons": {"+1": 1, "0": 0}}, "bader_charges": {"method": "Bader's partition of r²SCAN's density in our DFT code, on VASP's structures and spins, in units of e. They are usually much smaller than formal charges.", "by_the_cell's_charge": {"0": {"guest": 1.87, "atom_that_it_replaces": 1.54, "nearest_neighbours": [{"element": "N", "count": 4, "mean_charge": -2.34, "in_the_perfect_crystal": -2.27}]}}}, "second_code": {"method": "Our DFT code repeated the stable states in r²SCAN as single points on VASP's structures and spins, with its own PAW files and its own energies of the elements. It then searched each for a lower electronic state, with the spin free and the atoms held. The structures, the band edges, any change in a larger supercell and any hydrogen-like estimate are taken from the first calculation, so those aren't checked. For a localised carrier only the closed shell at its structure was repeated, since its energy is taken from that.", "levels_above_valence_band": {"(+1/0)": {"VASP_eV": 0.09, "dft_eV": 0.09, "difference_as_percent_of_the_gap": 0.0}}, "formation_energy_from_the_elements_in_mid_gap": {"VASP_eV": -3.47, "dft_eV": -3.52, "difference_as_percent": -1.4}, "search_by_charge": {"0": "It found no state more than 0.05 eV lower."}}}, "HSE06": {"method": {"name": "HSE06 supercell at one k-point, with the atoms relaxed from where r²SCAN left them after a search in PBEsol, and corrected for its size, with r²SCAN's changes of energy in a larger supercell of 128 atoms", "program": "Our DFT code, after the semilocal runs in VASP 6.6.1, with our own scripts for the search, the relaxations and the size correction", "known_error": "As it's run here, against 18 measured levels of s and p elements on a site (13 in Si or Ge), this method was 0.08 eV off on average, or 9% of the gap (36% at worst), and mostly too high, where guessing mid-gap is 32% off. That passed our mark. The tests of the method as it's run here weren't blind: the calculation, and our rules for which values count, were refined after results on those cases had been seen, though nothing was fitted to them. It usually binds a localised hole less deeply than the study in r²SCAN does."}, "values": {"host_band_gap_eV": 4.54, "stable_charges": [0], "transition_levels": []}}, "DD-RSH-CAM": {"method": {"name": "DD-RSH-CAM supercell at one k-point, with the atoms relaxed from where r²SCAN left them after a search in PBEsol, and corrected for its size, with r²SCAN's changes of energy in a larger supercell of 128 atoms", "program": "Our DFT code, after the semilocal runs in VASP 6.6.1, with our own scripts for the search, the relaxations and the size correction", "known_error": "As it's run here, against 16 measured levels of s and p elements on a site (13 in Si or Ge), this method was 0.10 eV off on average, or 10% of the gap (42% at worst), and mostly too high, where guessing mid-gap is 31% off. That passed our mark. It gave no value for 2 more. The tests of the method as it's run here weren't blind: the calculation, and our rules for which values count, were refined after results on those cases had been seen, though nothing was fitted to them. Localised holes have come out over 1 eV too deep, which for Li in MgO is over 150% of the measured depth."}, "values": {"host_band_gap_eV": 5.22, "stable_charges": [1, 0], "transition_levels": [{"charges": "+1/0", "above_valence_band_eV": 0.27, "below_conduction_band_eV": 4.95}], "capture_of_a_carrier": {"charge_before": 1, "captures": "electron", "zero_phonon_line_eV": 4.95, "relaxation_energy_eV": 0.79, "mean_phonon_energy_meV": 74, "huang_rhys_factor": 10.6, "classical_barrier_to_nonradiative_capture_eV": 5.51, "emission_peak_if_radiative_eV": 4.16, "emission_width_at_300_K_eV": 0.6}}}}, "agreement": "The functionals r²SCAN, HSE06 and DD-RSH-CAM disagree on whether this defect can turn positive (a donor level): in r²SCAN and DD-RSH-CAM it is stable at a charge of +1 and 0; in HSE06 at 0. A level counts here however deep it is, and needn't dope the crystal. The one level that can be compared is (+1/0): r²SCAN and DD-RSH-CAM put it 2% and 5% of the way up their gaps, and differ by 3% of the gap. These results aren't independent: the hybrids start from r²SCAN's structures and spins, or from each other's, and try no other charge, and r²SCAN takes HSE06's band edges.", "formation_energy_from_the_elements_in_mid_gap": {"about": "The guest comes from its element at 0 K, and any atom that it replaces returns to its own, so no compound limits their chemical potentials. The Fermi level is in the middle of HSE06's gap, and each method has its own lowest charge there. The elements have r²SCAN's structures and magnetic orders in each method, but for weak moments and moves worth under 0.05 eV, and any change that r²SCAN found in a larger supercell is added in each. Unless it's noted otherwise, the r²SCAN and rev-vdW-DF2 values are VASP's, shifted by our DFT code's difference from it on single points in r²SCAN. The HSE06 value comes from the same code and supercells as its levels, with no dispersion forces. The rev-vdW-DF2 value comes from single points in VASP on r²SCAN's structures and spins, at each charge within 0.5 eV of the lowest in r²SCAN. HSE06's and rev-vdW-DF2's formation energies haven't been checked against measurements. HSE06's value rests on elemental Sc, and a hybrid is poorly suited to a metal with partly filled d bands.", "r²SCAN": {"program": "VASP, shifted towards our DFT code", "charge": 0, "energy_eV": -3.52}, "HSE06": {"program": "our DFT code", "charge": 0, "energy_eV": -3.67, "by_charge_with_fermi_level_at_valence_band_top_eV": {"0": -3.67}}, "rev-vdW-DF2": {"program": "VASP, shifted towards our DFT code", "charge": 0, "energy_eV": -3.6}, "agreement": {"on_the_sign": "they agree", "spread_eV": 0.15, "spread_as_percent_of_the_mean_size": 4}}, "explaining_quantities": {"about": "These are for the first supercell, and the charges that came out stable, except those whose energy is only an estimate. Each functional relaxes from the last one's structure, and stops once it's predicted to gain under 8 meV more (16 in r²SCAN, after its first step), so distances may be a few hundredths of an Å off its own minimum, or still the last one's. One k-point can split bonds that should be equal, by as much as 6% for a soft centre in a narrow gap, and so a splitting of that size doesn't show a real distortion. A guest's move off its site may be false too. Orbitals are Kohn–Sham ones at the supercell's one k-point, which misses the band edges, and count from that functional's own valence-band top with no correction for the cell's charge, so they aren't transition levels. The nearest atoms needn't all be bonded.", "host_band_edges_on_r²SCAN's_structure_with_the_mean_potentials_aligned": {"r²SCAN": {"valence_band_top_eV": 0.0, "conduction_band_bottom_eV": 3.81}, "HSE06": {"valence_band_top_eV": -0.63, "conduction_band_bottom_eV": 3.9}}, "host_static_permittivity_in_r²SCAN_principal_values": [8.3, 8.3, 9.5], "r²SCAN": {"moments_and_shares": "within VASP's atomic spheres", "nearest_atoms_of_the_replaced_atom_Å": {"N": [2.08, 2.08, 2.09, 2.11]}, "by_charge": {"+1": {"nearest_atoms_Å": {"N": [2.01, 2.01, 2.02, 2.16]}, "guest_off_its_site_Å": 0.01, "largest_move_of_a_host_atom_Å": 0.08, "percent_of_the_trapped_carrier_on_the_guest": 16}, "0": {"nearest_atoms_Å": {"N": [2.03, 2.03, 2.04, 2.08]}, "guest_off_its_site_Å": 0.05, "largest_move_of_a_host_atom_Å": 0.08, "the_cell's_moment_μB": 0, "highest_filled_orbital": {"eV": -0.13, "percent_on_the_guest": 1}, "lowest_empty_orbital": {"eV": 4.77, "percent_on_the_guest": 6}}}}, "HSE06": {"moments_and_shares": "Hirshfeld's and Voronoi's, in our DFT code", "nearest_atoms_of_the_replaced_atom_Å": {"N": [2.08, 2.08, 2.08, 2.11]}, "by_charge": {"0": {"no_atom_moved_in_this_functional": true, "nearest_atoms_Å": {"N": [2.02, 2.02, 2.03, 2.07]}, "guest_off_its_site_Å": 0.05, "largest_move_of_a_host_atom_Å": 0.08, "the_cell's_moment_μB": 0, "highest_filled_orbital": {"eV": -0.14, "percent_on_the_guest": 1}, "lowest_empty_orbital": {"eV": 5.55, "percent_on_the_guest": 2}}}}, "DD-RSH-CAM": {"moments_and_shares": "Hirshfeld's and Voronoi's, in our DFT code", "nearest_atoms_of_the_replaced_atom_Å": {"N": [2.08, 2.08, 2.08, 2.11]}, "by_charge": {"+1": {"nearest_atoms_Å": {"N": [2.0, 2.0, 2.01, 2.19]}, "guest_off_its_site_Å": 0.02, "largest_move_of_a_host_atom_Å": 0.1, "the_cell's_moment_μB": 1, "moment_on_the_guest_μB": 0.08, "highest_filled_orbital": {"eV": -0.19, "percent_on_the_guest": 0}, "lowest_empty_orbital": {"eV": 1.78, "percent_on_the_guest": 11}}, "0": {"no_atom_moved_in_this_functional": true, "nearest_atoms_Å": {"N": [2.02, 2.02, 2.04, 2.07]}, "guest_off_its_site_Å": 0.05, "largest_move_of_a_host_atom_Å": 0.08, "the_cell's_moment_μB": 0, "highest_filled_orbital": {"eV": -0.15, "percent_on_the_guest": 0}, "lowest_empty_orbital": {"eV": 6.33, "percent_on_the_guest": 2}}}}}, "structure": {"host": {"relaxed_in": "r²SCAN", "relaxed_by": "our DFT code", "cell": {"a": 10.17, "b": 6.315, "c": 7.464, "beta": 132.77}, "sites": [["In", "2a", 0, 0, 0], ["Al", "2a", 0.0872, 0, 0.6678], ["Al", "2a", 0.5008, 0, 0.0076], ["Al", "2a", 0.5767, 0, 0.6676], ["Al", "4b", 0.2497, 0.2528, 0.5039], ["Al", "4b", 0.3373, 0.2498, 0.1753], ["N", "2a", 0.2086, 0, 0.0022], ["N", "2a", 0.277, 0, 0.6695], ["N", "2a", 0.6919, 0, 0.0059], ["N", "2a", 0.7506, 0, 0.6437], ["N", "4b", 0.0273, 0.2674, 0.1858], ["N", "4b", 0.439, 0.2528, 0.5054]], "starting_structure": "an ordered model of a disordered alloy, made by putting other elements into a structure from the Materials Project or the Crystallography Open Database and relaxing it with the learned potential PET-OMat"}, "defect_in_r²SCAN": {"supercell_vectors_Å": [[-5.07, 6.315, 5.478], [5.07, 6.315, -5.478], [-5.1, 6.315, -5.481]], "the_16_nearest_atoms_from_the_guest_by_charge_Å": {"+1": [["N", -0.64, 1.64, 0.98], ["N", -0.64, -1.64, 0.98], ["N", -0.71, 0.0, -1.9], ["N", 2.16, 0.0, 0.02], ["Al", -2.53, -1.57, 0.95], ["Al", -2.53, 1.57, 0.95], ["Al", -0.04, -1.56, -2.72], ["Al", -0.04, 1.56, -2.72], ["N", -3.16, 0.0, 0.03], ["Al", -0.04, 3.16, 0.03], ["Al", -0.04, -3.16, 0.03], ["Al", 2.52, 1.64, 0.99], ["Al", 2.52, -1.64, 0.99], ["Al", -0.03, 1.59, 2.75], ["Al", -2.61, 0.0, -1.82], ["Al", -0.03, -1.59, 2.76]], "0": [["N", -0.61, 1.66, 1.0], ["N", -0.61, -1.66, 1.0], ["N", -0.68, 0.0, -1.93], ["N", 2.08, 0.0, 0.01], ["Al", -2.49, -1.58, 0.96], ["Al", -2.49, 1.58, 0.96], ["N", -3.11, 0.0, 0.03], ["Al", 0.01, 1.56, -2.72], ["Al", 0.01, -1.56, -2.72], ["Al", 0.01, 3.15, 0.04], ["Al", 0.01, -3.15, 0.04], ["Al", -2.57, 0.0, -1.83], ["Al", 2.57, 1.57, 0.95], ["Al", 2.57, -1.57, 0.95], ["Al", 2.6, 0.0, -1.81], ["Al", 0.03, 1.6, 2.75]]}}}, "notes": {"on all the methods": ["Charges from +2 to −2 were calculated, in a supercell of 64 atoms whose images lie 9.8 Å apart. There, at one mean-value k-point, away from Γ, VASP relaxed 30 defect structures with PBEsol, and then, with r²SCAN, the best at each charge that the defect held. A relaxation stops, often at its first step in the second functional, once it is predicted to gain under 4 meV more in the first or 8 meV in the second (16 after its first step), and that gain is counted. One that runs out of steps may have up to 50 meV left. The size correction (after Kumagai and Oba) uses a static permittivity of 8.3 to 9.5 by axis. Of the structures in PBEsol, 4 began from random distortions, at a charge of 0. Where PBEsol left other forms near the best there, the lowest few were relaxed in r²SCAN too. That stage found no clearly lower state that is counted.", "An electron that might trap itself beside it wasn't sought.", "Only the nearest neighbours are listed, so longer bonds may be left out.", "Every value leaves out spin–orbit coupling, which in r²SCAN hardly changes the host's gap.", "The host was relaxed with its symmetry kept. On a coarser k-mesh that both codes took, VASP's gap with the supercell's PAW files differs from our DFT code's in HSE06 by −0.011 eV (−0.2%), and in DD-RSH-CAM by −0.041 eV (−0.8%). The conduction-band bottom is set by our DFT code's gap, so depths below it from VASP's cells would change by as much against VASP's own.", "DD-RSH-CAM's share of exact exchange comes from the electronic permittivity in r²SCAN, and wasn't made self-consistent. Fitted to the screening in the random-phase approximation on r²SCAN's bands, its inverse range is 1.43 Å⁻¹.", "The search can still miss a lower structure. In 91 settled defects of a random sample, twelve further random starting structures at each charge that they held lowered the least energy at some Fermi level by over 0.1 eV in 11, in r²SCAN's first supercell. The median of those falls was 0.4 eV (17% of the gap), and the largest 1.9 eV. Counting unstable charges too, 27 of 424 states fell by over 0.1 eV. This record's values include no such further random structures.", "To scale any error here, 0.1 eV is 2.2% of this crystal's gap in HSE06. The tests and other runs of ours that the methods' notes cite mostly used earlier builds of the programs."], "on r²SCAN": ["Aligned by the mean electrostatic potential, HSE06's valence-band top lies 0.63 eV below r²SCAN's, and its conduction-band bottom 0.09 eV above r²SCAN's, whose gap is 3.81 eV with the supercell's settings. Unless it is said below, a deep level stays put while those edges move, so its depth changes by that edge's shift.", "With r²SCAN, VASP also relaxed the states that are stable or nearly so in a larger supercell, of 128 atoms whose images lie 12.0 Å apart, and corrected them likewise. That changed their energies by +0.03 eV at +1 with the hole trapped and +0.03 eV at 0. The results include those changes, while the structures are the first cell's. Any other charge takes the change of the nearest one that was repeated without a trapped carrier. Counting from the valence-band top, the first cell alone gave (+1/0) at 0.09 eV.", "At the level (+1/0) the hole is localised on a single N (one with 3 Al and 1 Sc neighbours). Its energy is taken from the orbital that it empties, in the distorted cell with that orbital filled, since r²SCAN would spread it out, and moves with the valence-band top from r²SCAN to HSE06.", "At a charge of 0, it has 4 N at 2.03 to 2.08 Å, where In had 4 N at 2.08 to 2.11 Å. At a charge of +1 the defect has the localised hole. 46% of its orbital is on one N, with 16% on one Sc and 16% in all on two more N nearby. The first N's 3 bonds to Al, of 1.90 Å, lengthen by 0.05 Å, and its bond to Sc, of 2.08 Å, lengthens by 0.08 Å.", "By these energies the crystal can't form from N₂ at 1000 K and 1 bar (−1.03 eV for N), so, of the growths that its competing phases allow, the one that needs the least of that gas is taken, whether or not it is the best. These energies put the crystal 45 meV per atom above its competing phases of other formulas, so it is taken as level with them, which narrows the chemical potentials' range or fixes them.", "Where Sc has a partly filled d or f shell, its levels are less sure, since r²SCAN misplaces such a shell.", "These further numbers aren't settled. The distortion that traps the hole costs 0.55 eV, so that its light would peak at 3.89 eV.", "With the Fermi level at the valence-band top, the formation energy is 2.90 eV at a charge of +2. By these runs that charge is never stable, and in a larger cell the defect may not keep it.", "The level (+1/0) lies so near the valence-band top that the charge +1 may not be stable. HSE06 often makes so wide a gap too narrow, by a few tenths of an eV or, in the widest, by over 2 eV, so levels may lie further from one edge or both than is given, and one just inside the true gap may be missed. The edges' error also passes into the formation energies of charged states, and of those with a shallow or localised carrier.", "The chemical potentials rest on energies at 0 K in r²SCAN, by our DFT code, of the elements, the host and any competing phases, each relaxed within its symmetry and searched for lower magnetic states in small cells. Those phases were picked from lists of known and predicted crystals by earlier calculations and learned potentials' estimates, so one may have been missed. Unmeasured cells that seem to be only the host with a little of the guest weren't counted."], "on HSE06": ["Our DFT code then relaxed the perfect cell and four of the defect's structures in HSE06, on the same lattice. The perfect cell's atoms moved by up to 0.01 Å, which gained 0.01 eV, and the defect's structures were given the same moves beforehand. The valence-band top and the gap of 4.54 eV are HSE06's by our DFT code for the crystal's own cell, whose atoms were relaxed likewise, but on a k-mesh and with its symmetry kept. That widened the gap by 0.01 eV.", "At each structure's end our DFT code searched for a lower electronic state, with the net spin free. The atoms were held in that search, so it can miss a state that is lower only once they have moved. For the states that count it found none more than 0.03 eV lower.", "With r²SCAN, VASP also relaxed the states that are stable or nearly so in a larger supercell, of 128 atoms whose images lie 12.0 Å apart, and corrected them likewise. That changed their energies by +0.03 eV at +1 and +0.03 eV at 0. HSE06 wasn't run in that cell, and its energies at those charges are given the same changes. Any other charge takes the change of the nearest one that was repeated without a trapped carrier. Where its own hole is spread and not trapped, that state takes the change of the one without it.", "The defect is neutral at every Fermi level, with no level found in the gap. No positive state was found to be stable in the gap (though the crossing (+1/0) lies only 0.25 eV inside the valence band). No negative state was found to be stable in the gap.", "Counting from the valence-band top, the study from r²SCAN's energies, in HSE06's gap of 4.53 eV on r²SCAN's structure, has (+1/0) at 0.09 eV. That study's energy at a charge of +1 isn't plain r²SCAN's, whose self-interaction tends to spread a carrier. The trapped hole's energy is taken from its orbital, as calculated in the same structure without that carrier.", "At a charge of 0, it has 4 N at 2.02 to 2.07 Å, where In had 4 N at 2.07 to 2.10 Å.", "The defect's own relaxation in HSE06 gained 0.00 eV at +2, 0.01 eV at +1 and 0.00 eV at 0.", "Where Sc has a partly filled d or f shell, its levels are less sure, since its starting structures and spins come from semilocal functionals, and a hybrid too can misplace such a shell.", "HSE06 often makes so wide a gap too narrow, by a few tenths of an eV or, in the widest, by over 2 eV, so levels may lie further from one edge or both than is given, and one just inside the true gap may be missed."], "on DD-RSH-CAM": ["Our DFT code then relaxed the perfect cell and four of the defect's structures in DD-RSH-CAM, on the same lattice. The perfect cell's atoms moved by up to 0.01 Å, which gained 0.01 eV, and the defect's structures were given the same moves beforehand. The valence-band top and the gap of 5.22 eV are DD-RSH-CAM's by our DFT code for the crystal's own cell, whose atoms were relaxed likewise, but on a k-mesh and with its symmetry kept. That widened the gap by 0.01 eV. DD-RSH-CAM's share of exact exchange falls from 100% at short range to 22% at long range, which is the inverse of the crystal's electronic permittivity, and is half way between at 0.3 Å.", "At each structure's end our DFT code searched for a lower electronic state, with the net spin free. The atoms were held in that search, so it can miss a state that is lower only once they have moved. For the states that count it found none more than 0.03 eV lower.", "With r²SCAN, VASP also relaxed the states that are stable or nearly so in a larger supercell, of 128 atoms whose images lie 12.0 Å apart, and corrected them likewise. That changed their energies by +0.03 eV at +1 and +0.03 eV at 0. DD-RSH-CAM wasn't run in that cell, and its energies at those charges are given the same changes. Any other charge takes the change of the nearest one that was repeated without a trapped carrier. Where its own hole is spread and not trapped, that state takes the change of the one without it.", "As the Fermi level rises through the gap, the defect's charge goes from +1 to 0. (+1/0) lies 0.27 eV above the valence-band top and 4.95 eV below the conduction-band bottom. No negative state was found to be stable in the gap.", "Counting from the valence-band top, the study from r²SCAN's energies, in HSE06's gap of 4.5 eV, has (+1/0) at 0.09 eV. That puts (+1/0) 4.44 eV below HSE06's conduction-band bottom. That study's energy at a charge of +1 isn't plain r²SCAN's, whose self-interaction tends to spread a carrier. The trapped hole's energy is taken from its orbital, as calculated in the same structure without that carrier.", "At a charge of 0, it has 4 N at 2.02 to 2.07 Å, where In had 4 N at 2.07 to 2.11 Å. At a charge of +1, with one unpaired electron and 63% of the atoms' spin on one N, it has 4 N at 2.00 to 2.19 Å, where In had 4 N at 2.07 to 2.11 Å.", "The defect's own relaxation in DD-RSH-CAM gained 0.01 eV at +2, 0.03 eV at +1 and 0.00 eV at 0.", "At a charge of +1 the defect can capture an electron from the conduction-band bottom, which frees 4.95 eV. The atoms then move, by 1.2 amu^½ Å in mass-weighted distance, and give 0.79 eV to phonons, so the emission peaks at 4.16 eV. Of that relaxation, 0.22 eV is the correction for the cell's size, mostly for the ions' polarisation beyond it. The motion and its forces are only those within the cell. By the forces that set off that motion, the phonons' mean energy is 74 meV, and so the Huang–Rhys factor is 11. That makes the band 0.57 eV wide at half its height in the cold, and 0.60 eV at 300 K. The two states' parabolas cross 5.5 eV up, which is the classical barrier to capture without light. Any error in DD-RSH-CAM's gap passes into these energies. Stiff modes rule the phonons' mean energy, so the Huang–Rhys factor is a lower bound. This hybrid's light, as it's calculated here, wasn't checked against measurement.", "Where Sc has a partly filled d or f shell, its levels are less sure, since its starting structures and spins come from semilocal functionals, and a hybrid too can misplace such a shell.", "The search can miss holes that are trapped on separate anions, and the hybrid was given a further start for them only where its notes say so, on one choice of atoms. So a state with several holes may lie lower than any here, by some tenths of an eV or more, which would move or add levels on the valence band's side."]}, "run_times": ["HSE06 single point, with a search for lower states, in our DFT code (64 atoms): 89 s on 8 vCPUs (AMD EPYC).", "HSE06 relaxation, with a search for lower states, in our DFT code, 5 runs (64 atoms): 68 to 419 s each on 8 vCPUs (AMD EPYC, Intel Xeon).", "HSE06 band edges of the host in our DFT code (16 atoms): 20 s on 16 vCPUs (AMD EPYC).", "HSE06 relaxation of the host's own cell in our DFT code (16 atoms): 82 s on 8 vCPUs (Intel Xeon).", "HSE06 band edges of the host in our DFT code (16 atoms): 69 s on 8 vCPUs (Intel Xeon).", "DD-RSH-CAM single point, with a search for lower states, in our DFT code, 2 runs (64 atoms): 75 to 201 s each on 8 vCPUs (AMD EPYC).", "DD-RSH-CAM relaxation, with a search for lower states, in our DFT code, 5 runs (64 atoms): 85 to 1,285 s each on 8 vCPUs (AMD EPYC, Intel Xeon).", "DD-RSH-CAM band edges of the host in our DFT code (16 atoms): 29 s on 16 vCPUs (AMD EPYC).", "DD-RSH-CAM relaxation of the host's own cell in our DFT code (16 atoms): 123 s on 8 vCPUs (Intel Xeon).", "DD-RSH-CAM band edges of the host in our DFT code (16 atoms): 55 s on 8 vCPUs (Intel Xeon).", "HSE06 single point of a reference in our DFT code, 2 runs (1 to 2 atoms): 24 to 32 s each on 8 vCPUs (AMD EPYC).", "r²SCAN single point, with a search for lower states, in our DFT code, 3 runs (64 atoms): 17 to 145 s each on 8 vCPUs (AMD EPYC, Intel Xeon).", "r²SCAN single point of a reference in our DFT code, 2 runs (1 to 2 atoms): 5 to 8 s each on 8 vCPUs (AMD EPYC)."]}